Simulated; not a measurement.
{"step": "AlH(N(CH3)3)* → Al(N(CH3)3)* + H*", "face": "Al₃Sc(111)", "about": "Part of a network of reactions for the thermal atomic layer deposition of Al3Sc on itself. The slab was cut from the crystal at rev-vdW-DF2's lattice (a = 4.094 Å), and is 7.3 Å thick, with its lowest 50% of atoms held and Al and Sc outermost. In rev-vdW-DF2 it had the lowest surface energy of 9 endings of 5 low-index faces that aren't polar, each in its smallest cell, at chemical potentials midway between those of the film's equilibria with its two neighbouring solids. In rev-vdW-DF2's tests of this slab with Cl, CO and an adatom, a finer k-mesh than the energies' moved an energy of adsorption by up to 0.03 eV (2.3%), a wider cell (where the site was the same) by 0.04 eV (2.8%), and more held layers by 0.11 eV (7.6%), where the percentages are of those energies' mean size.", "method": "Plane-wave PAW DFT in our DFT code. rev-vdW-DF2 made the structures and vibrations, from starts that learned potentials proposed, and r²SCAN+rVV10, optB88-vdW and RPBE are single points on those structures. optB88-vdW is close kin to rev-vdW-DF2, so their agreement shows little, and RPBE has no dispersion, so it binds large fragments too weakly. A star marks what is adsorbed. Each fragment is alone in its cell on a clean face, where a film that grows is crowded and rough. Energies are electronic, with no zero-point energy unless they say so. The slab is Al48Sc16, with its lowest 32 atoms held, in a cell of 1.16 nm² by 25 Å, with a dipole correction. Its k-mesh is 2×2 shifted for structures and 3×3 shifted for energies, which are extrapolated from a Gaussian smearing of 0.2 eV. Each energy had a search for lower electronic states. rev-vdW-DF2's also tested for a magnet, and the other methods have spin only where it found one. Wavenumbers are with the slab held still, so by the reduced mass the stretch of a bond to one of its atoms is too low, by up to about half where that atom is much the lighter. Reactants and products are each at their lowest found, and apart, from runs that aren't among those timed here. Atoms count as bonded within 1.22 times the sum of their covalent radii plus 0.1 Å, and hollows of different stacking aren't told apart.", "search": "The learned potential PET-MAD began 18 scans and 40 guesses with the bonds half made, and refined the lowest, which it also tried at 24 other places. Another learned potential climbed from 32 copies of the lowest tops. DFT tried 3 of the lowest paths, and a lower one may exist. Moves between sites and conformers are taken to be faster than the step. One calculator jumped between all these structures, which is the likely cause of any warning on its trajectory's energy.", "known_errors": ["Against 15 barriers of small molecules on Ru, Rh, Ir and NiAl, derived from measurements (three are those of functionals that match molecular beams, one of them RPBE), the mean absolute error was 0.41 eV (46% of the mean size) in rev-vdW-DF2, 0.50 (55%) in r²SCAN+rVV10, 0.35 (39%) in optB88-vdW and 0.16 (18%) in RPBE. On average rev-vdW-DF2 put the 7 from the gas 0.56 eV (77%) too low, the 5 splittings on the surface 0.29 eV (31%) too low and the 3 recombinations 0.28 eV (22%) too high. In rev-vdW-DF2, 29 differences between them of over 0.2 eV (0.87 on average) were 58% off, and 86% had the right sign. So rev-vdW-DF2 missed our pass mark (0.2 eV and 25%, with differences under 50% off and 85% right in sign). RPBE met it. Trends between faces are barely tested. No measured case had a halogen, a precursor or a large ligand, or was on Mo or a silicide.", "In all 26 whole reactions that were checked against tabulated enthalpies (of metal halides, carbonyls and RuO₄), all four methods put the way from the gaseous precursor to the film too far uphill, by a mean 1.6 to 1.9 eV a molecule (47% to 57% of the mean size). Their spread doesn't show this error, and how it's shared among the steps is unknown.", "A random 162 steps were searched again on PET-MAD alone, about three times as hard and from another seed. In rev-vdW-DF2 its top was over 0.1 eV lower (about 14% of a typical barrier) in 24, and that much higher in 11. Only 10 of the lower ones were converged saddles that lead to the products, and those were at most 0.5 eV lower.", "As a test of the program alone, VASP made r²SCAN+rVV10 single points on the same structures for 1099 steps of smaller fragments without spin. Its barriers differed from our DFT code's by a mean 0.004 eV (0.6% of their mean size), and by at most 0.03."], "outcome": "The top is a saddle that was converged on DFT's forces, with a negative curvature along its mode. DFT relaxations from its two sides gave the structures before and after it. Those could stop at 0.05 eV/Å, so either may be a shelf and no true minimum.", "top_above_the_reactants_eV": {"rev-vdW-DF2": 0.31, "r²SCAN+rVV10": 0.19, "optB88-vdW": 0.33, "RPBE": 0.32, "range": "0.14 eV, 49% of their mean size (0.14 eV without RPBE)"}, "reaction_energy_eV": {"rev-vdW-DF2": -0.27, "r²SCAN+rVV10": -0.46, "optB88-vdW": -0.26, "RPBE": -0.33, "range": "0.20 eV, 61% of their mean size (0.20 eV without RPBE)", "signs": "agree"}, "rates": {"about": "By transition-state theory, at kT/h over the highest in free energy of the top and the two sides, with no tunnelling, diffusion or count of equivalent paths. Where two fragments meet, a constant is per site, and is to be multiplied by both coverages. The adsorbate's atoms vibrate harmonically on a rigid slab, with imaginary modes and those under 50 cm⁻¹ raised to that, which understates the entropy of what is loosely bound.", "°C": [200, 300, 400], "forward": {"rev-vdW-DF2_zero_point_change_to_the_top_eV": -0.06, "rev-vdW-DF2_prefactor_over_the_top_at_300_°C_per_s": "9.9e+12", "log10_rate_constant_per_s": {"rev-vdW-DF2": [10.3, 10.8, 11.2], "r²SCAN+rVV10": [11.7, 11.9, 12.1], "optB88-vdW": [10.1, 10.6, 11.0], "RPBE": [10.2, 10.7, 11.1], "range": [1.6, 1.3, 1.1], "range_without_RPBE": [1.6, 1.3, 1.1]}}, "backward": {"rev-vdW-DF2_zero_point_change_to_the_top_eV": -0.04, "rev-vdW-DF2_prefactor_over_the_top_at_300_°C_per_s": "9.9e+12", "log10_rate_constant_per_s": {"rev-vdW-DF2": [7.1, 8.2, 9.0], "r²SCAN+rVV10": [6.5, 7.7, 8.5], "optB88-vdW": [7.0, 8.1, 8.9], "RPBE": [6.5, 7.7, 8.5], "range": [0.6, 0.5, 0.5], "range_without_RPBE": [0.6, 0.5, 0.5]}}}, "in_rev-vdW-DF2": {"apart": {"AlH(N(CH3)3)*": "Al to 2 Al and 1 Sc; H to 1 Sc", "Al(N(CH3)3)*": "Al to 3 Al", "H*": "H to 2 Al and 1 Sc"}, "along_the_path": {"before": {"eV_against_the_top_on_the_structures_mesh": -0.06, "parting_Al1–H15_Å": 1.84, "bonded": "Al to 3 Al; H to 1 Al and 1 Sc"}, "top": {"eV_against_the_top_on_the_structures_mesh": 0.0, "parting_Al1–H15_Å": 2.3, "bonded": "Al to 3 Al; H to 1 Al and 1 Sc"}, "after": {"eV_against_the_top_on_the_structures_mesh": -0.5, "parting_Al1–H15_Å": 4.55, "bonded": "Al to 3 Al; H to 2 Al and 1 Sc"}}, "at_the_top": {"bonds_to_the_slab_Å": {"Al1–Al(s)": [2.51, 2.52, 2.56], "H15–Al(s)": [1.83], "H15–Sc(s)": [2.07]}, "own_bonds_Å": {"Al1–N6": 2.07, "C2–N6": 1.49, "N6–C7": 1.49, "N6–C11": 1.49}, "bader_charge_e": "not given, as its basins were doubtful", "work_function_eV": {"clean": 4.43, "with_it": 2.91}, "d_band_centre_of_the_bonded_atoms_when_clean_eV": 1.95, "largest_move_of_a_slab_atom_Å": 0.43, "wavenumbers_cm-1": "493i 45 48 48 115 156 170 238 247 260 286 288 343 409 410 490 791 977 979 982 986 1033 1076 1077 1209 1226 1228 1387 1388 1421 1426 1427 1429 1448 1450 1457 2923 2924 2928 3005 3006 3008 3032 3034 3036", "structure_Å": "Al1 0.00 0.00 1.31; C2 -1.59 0.27 3.75; H3 -1.68 0.37 4.85; H4 -2.09 1.12 3.26; H5 -2.08 -0.66 3.43; N6 -0.16 0.24 3.36; C7 0.51 -0.93 3.99; H8 0.03 -1.85 3.65; H9 1.57 -0.94 3.68; H10 0.45 -0.85 5.08; C11 0.51 1.50 3.77; H12 0.00 2.35 3.31; H13 0.48 1.60 4.87; H14 1.55 1.49 3.43; H15 -1.18 1.97 1.09; Al(s) -0.04 -2.09 -0.11; Al(s) -1.81 0.91 -0.26; Al(s) 1.77 0.96 -0.18; Sc(s) -0.05 3.19 -0.13"}}, "run_times": ["a search for a fragment's poses with the learned potential PET-MAD (79 atoms): 816 s on 16 vCPUs (AMD EPYC).", "a search for a step's saddles with the learned potential PET-MAD (79 atoms): 989 s on 16 vCPUs (AMD EPYC).", "rev-vdW-DF2 search for a saddle and its ends in our DFT code, with the learned potential PET-MAD choosing the steps (79 atoms): 857 s on 16 vCPUs (AMD EPYC).", "rev-vdW-DF2 relaxation of a slab in our DFT code (64 atoms): 17 s on 16 vCPUs (AMD EPYC).", "rev-vdW-DF2 single point on a slab in our DFT code, with a search for lower electronic states, 3 runs (64 to 79 atoms): 14 to 138 s each on 16 vCPUs (AMD EPYC).", "r²SCAN+rVV10 single point on a slab in our DFT code, with a search for lower electronic states, 2 runs (64 to 79 atoms): 59 to 134 s each on 16 vCPUs (AMD EPYC).", "optB88-vdW single point on a slab in our DFT code, with a search for lower electronic states, 2 runs (64 to 79 atoms): 23 to 36 s each on 16 vCPUs (AMD EPYC).", "RPBE single point on a slab in our DFT code, with a search for lower electronic states, 2 runs (64 to 79 atoms): 12 to 22 s each on 16 vCPUs (AMD EPYC).", "searches for saddles and their ends with a learned potential, and not DFT (79 atoms): 6 s on one shared H100.", "rev-vdW-DF2 force constants of an adsorbate by finite differences in our DFT code, 3 runs (79 atoms): 371 to 497 s each on 16 vCPUs (AMD EPYC)."]}